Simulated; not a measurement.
{"property": "XPS core-level shifts at a defect", "host": "rutile GeO₂", "formula": "GeO2", "space_group": "P4_2/mnm", "defect": "Al on a site of Ge next to As on a site of Ge", "symbol": "Al_Ge–As_Ge(0)", "charge": 0, "series": ["Core-level shifts of Al in rutile GeO₂", "Core-level shifts of As in rutile GeO₂", "Core-level shifts of the host's atoms around a guest on a site of Ge next to As on a site of Ge in rutile GeO₂"], "method": "Every value is calculated by DFT, and not measured, in the plane-wave PAW program VASP 6.6.1. The cell has 144 sites, on a lattice from r²SCAN in our DFT code, with one mean-value k-point, a cutoff of 410 eV, a finer grid for the density than usual and the PAW files Al_GW, As_GW, Ge_d_GW and O. The start is the lowest state of this charge in an earlier search of many sites, shapes and spins, in r²SCAN and HSE06. Its relaxation is in the meta-GGA r²SCAN, as a closed shell. That state's bonds, charges and core levels are used to choose at most three atoms, within 5.5 Å of the defect. On that structure, r²SCAN, the screened hybrid HSE06 and the GGA PBEsol give each one's binding energy as the difference of two total energies (ΔSCF), without and with a whole core hole. Its electron leaves the cell, the valence electrons relax, and the atoms and the other core electrons are held. The hole has no spin, and there is no spin–orbit coupling. Such an energy holds a constant of the PAW file, so only its shift is given, from a reference in the same supercell. Our own code aligns each cell with the perfect one by its far atoms' core levels, and takes out the potential of a charged defect's images, as Kumagai and Oba's point charges (Phys. Rev. B 89, 195205) in the crystal's calculated static permittivity. Bader charges are from critic2, with the smooth valence density summed in the whole density's basins, so they can differ from all-electron ones. The warm-ups start from neutral atoms' density, which in a charged cell draws a harmless warning from VASP's mixer (BRMIX).", "definitions": "A positive shift is to a higher binding energy. It's that between two peaks of one sample, with one Fermi level, in the limit of few defects. A defect that moves the Fermi level also moves all the peaks together, which isn't counted. A charged defect's own potential is counted, with no screening by free carriers or by a nearby defect of the other sign. The initial-state part is from the Kohn–Sham core level in the ground state, and the screening part is the rest, which is negative where the electrons screen the hole better than at the reference. The final state is the one that an SCF with a closed shell reached, and there are no satellites, widths or intensities. Few atoms lie beside a dilute defect, so a shift doesn't show that its peak could be seen. A small v is a vacancy.", "lab_check": "This method missed its lab check, whose mark was a mean miss of 25%. On 36 shifts of a host's atom with one or two known bonds changed, r²SCAN's mean miss was 0.63 eV, or 56% of the measured shifts' mean size (59% in HSE06 and 52% in PBEsol). Of the 34 that were measured at 0.3 eV or more, it gave 33 the right sign and 1 almost no shift, but it gave the smaller shift of Si–H in silicon the wrong sign. All are lines of O, C, Si, Ge or As, so no metal's line was checked, and none was measured at a lone defect in a bulk crystal. They are of the same bond at a surface, at an interface or in a film, where its strain, screening and charge differ. Our shift was too large in 13 of the 14 where our defect was charged (mostly O–H), and too small in 15 of the 22 where it was neutral. On 6 shifts between two forms of a guest, mostly in heavily doped or implanted samples, r²SCAN's mean miss was 2.55 eV (89%), with every sign right. Most of that miss is from two shifts in SiO₂ between forms of opposite charge, which it made about 2.5 times too large.", "known_error": "In our tests in r²SCAN, a cell about twice as large moved 35 shifts at 16 charged defects by a mean 0.02 eV (1.5% of their mean size) and at most 0.08, and 12 shifts at 6 neutral ones by a mean 0.04 eV (6%) and at most 0.15, at a deep defect in silicon. A cutoff of 600 eV with harder PAW files for the light elements moved 20 shifts by a mean 0.01 eV (0.7%). Like atoms' core levels in the perfect cells differ by up to 0.04 eV, and mostly by under 0.01, so a shift of under 0.1 eV means little. Searching 61 defects again, with three times the random moves, found a lower state at 7 of their 183 stable charges (4%).", "notes": ["In our tests on a few gas molecules, the frozen core of this PAW file for Al put two Al 2p shifts a mean 0.15 eV (12%) off all-electron ΔSCF's in PySCF.", "This PAW file for As freezes the shallow 3d shell that holds the hole, which can put its shifts off, above all beside O or F. "], "lines": [{"line": "Al 2p", "atom": "Al1", "which": "the defect's own Al", "neighbours_in_r²SCAN": "6 O at 1.87 to 1.91 Å", "Bader_charge_in_r²SCAN_e": 2.54, "against": "the line of Al_Ge(-1) in the same crystal", "shift_eV": {"r²SCAN": 0.49, "HSE06": 0.49, "PBEsol": 0.47}, "agreement_between_methods": "The three methods agree on the sign. They span 0.02 eV, or 4% of their mean size.", "parts_in_r²SCAN_eV": {"initial_state": 0.49, "screening": 0.0}, "alignment_and_images_included_in_r²SCAN_eV": 0.3, "reference_sites_in_r²SCAN": [{"neighbours": "6 O at 1.88 to 1.92 Å", "Bader_charge_e": 2.54}]}, {"line": "As 3d", "atom": "As2", "which": "the defect's own As", "neighbours_in_r²SCAN": "6 O at 1.80 to 1.87 Å", "Bader_charge_in_r²SCAN_e": 2.79, "against": "the line of As_Ge(+1) in the same crystal", "shift_eV": {"r²SCAN": -0.42, "HSE06": -0.43, "PBEsol": -0.4}, "agreement_between_methods": "The three methods agree on the sign. They span 0.03 eV, or 7% of their mean size.", "parts_in_r²SCAN_eV": {"initial_state": -0.44, "screening": 0.02}, "alignment_and_images_included_in_r²SCAN_eV": -0.27, "reference_sites_in_r²SCAN": [{"neighbours": "6 O at 1.83 to 1.86 Å", "Bader_charge_e": 2.79}]}, {"line": "O 1s", "atom": "O3", "which": "the O whose bonds the defect changes most, or one of several such, which is on or near a site of its own, 1.8 Å from the nearest part of the defect", "neighbours_in_r²SCAN": "1 As at 1.80 Å, 1 Al at 1.91 Å and 1 Ge at 1.93 Å", "Bader_charge_in_r²SCAN_e": -1.31, "against": "the line of O in the perfect crystal", "shift_eV": {"r²SCAN": 0.12, "HSE06": 0.11, "PBEsol": 0.09}, "agreement_between_methods": "The three methods don't settle the sign, as at least one is within 0.1 eV of zero. They span 0.03 eV, or 28% of their mean size.", "parts_in_r²SCAN_eV": {"initial_state": 0.03, "screening": 0.09}, "alignment_and_images_included_in_r²SCAN_eV": 0.04, "reference_sites_in_r²SCAN": [{"neighbours": "3 Ge at 1.88 to 1.91 Å", "Bader_charge_e": -1.29}]}], "structure_in_r²SCAN": {"shape": "One Al lies on a 6-fold site of Ge, with 6 O at 1.87 to 1.91 Å. One As lies on a 6-fold site of Ge, with 6 O at 1.80 to 1.87 Å. Those two atoms are 2.85 Å apart.", "largest_force_eV_per_Å": 0.03, "triplet_above_the_closed_shell_at_this_structure_and_k_point_eV": 3.19, "nearest_and_most_shifted_atoms": {"columns": "atom, x, y and z (Å from the defect's middle), Bader charge (e), and initial-state shift (eV; Al 2p, As 3d, Ge 2p and O 1s) from its own site in the perfect crystal, or for one of the defect's own atoms from its reference", "rows": ["Al1 0.000 0.000 -1.427 +2.54 +0.49", "As2 0.000 0.000 1.427 +2.79 -0.44", "O3 -0.842 -0.842 0.070 -1.31 +0.03", "O4 0.842 0.842 0.070 -1.31 +0.03", "O5 -0.840 -0.840 2.849 -1.23 +0.52", "O6 0.840 0.840 2.849 -1.23 +0.52", "O7 1.319 -1.319 1.459 -1.25 +0.42", "O8 -1.319 1.319 1.459 -1.25 +0.42", "O9 -0.859 -0.859 -2.843 -1.39 -0.66", "O10 0.860 0.860 -2.843 -1.39 -0.66", "O11 1.351 -1.350 -1.409 -1.36 -0.49", "O12 -1.350 1.351 -1.408 -1.36 -0.49", "Ge13 0.000 0.000 -4.247 +2.58 -0.23", "Ge14 0.000 0.000 4.336 +2.58 +0.22", "O15 3.053 1.342 -1.399 -1.29 -0.01", "O16 -1.342 -3.053 -1.399 -1.29 +0.00"]}, "references": {"Al_Ge(-1)": "One Al lies on a 6-fold site of Ge, with 6 O at 1.88 to 1.92 Å.", "As_Ge(+1)": "One As lies on a 6-fold site of Ge, with 6 O at 1.83 to 1.86 Å."}, "primitive_cell_Å": ["0.0000 0.0000 2.8701", "4.4116 0.0000 0.0000", "0.0000 4.4116 0.0000"], "supercell_matrix": [[3, 0, 2], [-3, 2, 0], [-3, 0, 2]], "nearest_image_Å": 12.3}, "run_times": ["r²SCAN relaxation in VASP, with core levels and a triplet's single point, 3 runs (144 atoms): 695 to 738 s each on 16 vCPUs (Intel Xeon).", "r²SCAN relaxation of the perfect cell in VASP, with core levels (144 atoms): 446 s on 16 vCPUs (AMD EPYC).", "r²SCAN single point in VASP, and its Bader charges in critic2, 4 runs (144 atoms): 378 to 471 s each on 16 vCPUs (AMD EPYC, Intel Xeon).", "r²SCAN single points without a core hole and with each, in VASP, from a semilocal warm-up, 4 runs (144 atoms): 425 to 1,449 s each on 16 vCPUs (AMD EPYC, Intel Xeon).", "HSE06 single point without a core hole, in VASP, from a semilocal warm-up, 4 runs (144 atoms): 1,291 to 1,455 s each on 16 vCPUs (AMD EPYC, Intel Xeon).", "HSE06 single point with a core hole, in VASP, from a semilocal warm-up, 6 runs (144 atoms): 1,041 to 1,484 s each on 16 vCPUs (AMD EPYC, Intel Xeon).", "PBEsol single points without a core hole and with each, in VASP, from a semilocal warm-up, 4 runs (144 atoms): 212 to 1,004 s each on 16 vCPUs (AMD EPYC).", "PBEsol single point without a core hole, in VASP, from a semilocal warm-up (144 atoms): 263 s on 16 vCPUs (AMD EPYC)."]}